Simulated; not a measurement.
{"formula": "C2H7NaO4S2", "space_group": "Pna2_1", "property": "orbital make-up of the electronic states", "method": {"name": "r²SCAN+rVV10, with Löwdin's projections of the states", "program": "our DFT code", "known_error": "In our tests on 61 crystals, our DFT code and VASP agreed within 0.05 eV on a centre and 1 point on a share nine times in ten, but another choice of orbitals often changes a share by 10 to 60% of itself, and typically moves a centre by 0.1 eV, or by 0.3 for an early metal's d and 0.7 for a metal's p."}, "notes": ["Our DFT code projects the states on free atoms' orbitals, made orthogonal by Löwdin's method, and our own script averages over energy, so counts and shares are approximate.", "A shell's centre is the mean energy of the middle 80% of its filled states, over all its element's atoms, and its marks are the means around their 10% and 90% points. Its count includes its share of the bonds, so a formally empty shell has one too.", "What a shell has below the lowest energy that is counted, as in the 2s bands of N, O and F, is left out, so its count can be short.", "Energies are from the valence-band top, and states are counted down to −12 eV. A shell may have gaps between its marks, so its centre is a mean and needn't be a level. Weight in a distant band can pull a mark far out, and the centre too.", "The shares of the highest filled and the lowest empty state are means over any states that are degenerate with them. Those within 0.3 eV can differ, since a flatter band nearby can outweigh that state.", "The rest of the states lies in shells that aren't named, such as most elements' outer s, or in no orbital, as between the atoms. Most metals' empty p shells aren't projected on, so their neighbours' counts and shares take in part of that weight.", "The remaining notes are on the crystal's structure and ground state.", "The gap in r²SCAN+rVV10 is typically 20 to 30% too narrow, by our tests."], "structure": {"cell": {"a": 23.352, "b": 4.898, "c": 6.035}, "sites": [["Na", "4a", 0.2353, 0.1773, 0], ["H", "4a", 0.0131, 0.9232, -0.007], ["H", "4a", 0.0791, 1.0012, 0.7186], ["H", "4a", 0.0845, 0.2277, 0.3367], ["H", "4a", 0.0804, 0.3285, 0.8399], ["H", "4a", 0.0948, 0.546, 0.4724], ["H", "4a", 0.1699, 0.7152, 0.8771], ["H", "4a", 0.1692, 0.7169, 0.1312], ["C", "4a", 0.0686, 0.2155, 0.6907], ["C", "4a", 0.0996, 0.3252, 0.4888], ["O", "4a", 0.164, 0.8344, 0.0035], ["O", "4a", 0.1825, 0.9664, 0.5026], ["O", "4a", 0.1958, 0.3957, 0.7019], ["O", "4a", 0.1983, 0.3933, 0.3015], ["S", "4a", 0.0088, 0.747, 0.1641], ["S", "4a", 0.1743, 0.261, 0.5]], "relaxed_in": "r²SCAN+rVV10", "starting_structure": "a measured one from the Crystallography Open Database"}, "values": {"filled_shells": {"H 1s": {"electrons_per_atom": 0.6, "centre_eV": -5.58, "lower_mark_eV": -9.8, "upper_mark_eV": -2.8}, "C 2p": {"electrons_per_atom": 3.1, "centre_eV": -5.0, "lower_mark_eV": -8.2, "upper_mark_eV": -2.3}, "O 2p": {"electrons_per_atom": 4.9, "centre_eV": -3.34, "lower_mark_eV": -7.1, "upper_mark_eV": -1.3}, "S 3p": {"electrons_per_atom": 2.8, "centre_eV": -3.19, "lower_mark_eV": -7.1, "upper_mark_eV": -0.1}}, "shares_within_0.3_eV_of_the_valence_band_top_percent": {"S 3p": 88, "C 2p": 4, "O 2p": 3, "H 1s": 3, "the rest": 2}, "shares_within_0.3_eV_of_the_conduction_band_bottom_percent": {"H 1s": 28, "S 3p": 27, "C 2p": 9, "O 2p": 2, "the rest": 35}, "shares_of_the_highest_filled_state_percent": {"S 3p": 90, "C 2p": 4, "O 2p": 3, "H 1s": 2, "the rest": 1}, "shares_of_the_lowest_empty_state_percent": {"H 1s": 36, "S 3p": 29, "C 2p": 4, "O 2p": 1, "the rest": 30}}, "ground_state": {"method": "r²SCAN+rVV10", "program": "our DFT code", "energy_above_hull_meV_per_atom": 94, "magnetic_order": "none"}, "run_times": {"this_property": ["Our DFT code, r²SCAN+rVV10 single point with density of states (64 atoms, 60 k-points, 324-point k-mesh for the density of states): 2.9 min on 16 vCPUs (AMD EPYC)."]}}